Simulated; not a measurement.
{"formula": "ScHfFeIr", "space_group": "F-43m", "property": "core-level shift in X-ray photoemission", "of": {"line": "Sc 2p", "reference": "scandium, in space group 194"}, "method": {"name": "r²SCAN without spin–orbit coupling, with a core electron lifted to the Fermi level on one atom in a supercell of 32 atoms, and the valence electrons relaxed (ΔSCF). Our own script subtracts the reference crystal's result", "program": "VASP 6.6.1", "known_error": "Our only tests on magnets were ten lines of Fe, Co, Ni, NiO, Co₃Sn₂S₂, CuBi₂O₄ and VN (to which r²SCAN gives moments), of which divalent Cu's lay 1.5 eV below the measured one, and the others from 0.7 below to 0.4 above, while in ionic oxides without moments most lines were about 1 eV too high."}, "notes": ["A positive shift is a higher binding energy than the reference's. The initial-state part is from the level's depth in the ground state, and the screening part is positive where the hole is screened less well than in the reference. Satellites, vibrations and surfaces are left out.", "The level's depth is from the crystal's own cell, and the screening part from two runs of the supercell with the same settings, with the hole and without. There the hole's atom is a species of its own, and the others may have softer PAW files.", "The reference was calculated at its measured structure.", "The remaining notes are on the crystal's structure and ground state.", "r²SCAN puts the magnetic metals Cr, Fe and Co too low in energy beside many of their compounds, so one that has been made can seem unstable, most of all where that element is among its competing phases.", "r²SCAN can give a metal moments that are too large, or that the real one lacks, and can choose the wrong order."], "caution": "Some of these results are doubtful; see the notes after them.", "values": {"binding_energy_shift_eV": null, "counted_from": "the Fermi level", "reference_counted_from": "the Fermi level"}, "structure": {"cell": {"a": 6.383}, "sites": [["Sc", "4a", 0, 0, 0], ["Hf", "4b", 0.5, 0.5, 0.5], ["Fe", "4c", 0.25, 0.25, 0.25], ["Ir", "4d", 0.75, 0.75, 0.75]], "relaxed_in": "r²SCAN", "starting_structure": "a calculated one from the Alexandria database"}, "ground_state": {"method": "r²SCAN", "program": "our DFT code", "energy_above_hull_meV_per_atom": 86, "magnetic_order": "antiferromagnetic"}, "notes_on_the_results": {"notes": ["Without any hole, VASP's electrons ended with other moments, and so not in the crystal's own state. These numbers are that other state's, and aren't counted as this crystal's values.", "These are the figures that aren't counted. Sc: 398.61 eV, which is 0.31 higher than in scandium: −0.37 from the level's depth in the ground state, and +0.68 from the screening of the hole.", "The spins were started in the crystal's antiferromagnetic order. The reference, scandium, is calculated with no moments allowed, so any shift includes what the moments themselves do.", "The remaining notes are on the crystal's structure and ground state.", "In its magnetic order, a distortion strains the crystal by up to 0.5%, which is averaged out in the structure that is given."]}, "run_times": {"this_property": ["VASP, r²SCAN ground state with its core levels, 2 runs: 26 s (2 atoms, 5,200 k-points) and 13 min (8 atoms, 640 k-points, spin-polarised) on 16 vCPUs.", "VASP, r²SCAN ΔSCF core-level binding energy from a ground state and a core-hole run, 2 runs: 11 min (36 atoms, 48 k-points) and 25 min (32 atoms, 75 k-points, spin-polarised) on 16 vCPUs.", "Together these used 13 vCPU-hours.", "Its runs, timed or not, include those on its reference."]}}